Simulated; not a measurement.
{"formula": "RuRhGaSn", "space_group": "F-43m", "property": "band gap", "method": {"name": "HSE06, without phonons or spin–orbit coupling", "program": "dft", "known_error": "In our tests HSE06 closed several narrow gaps, of up to 0.3 eV, and an optical one of 0.75 eV. A zero can also be false where the real crystal has a lower symmetry."}, "values": {"band_gap_eV": 0.0, "band_gap_with_spin_orbit_eV": null}, "structure": {"cell": {"a": 6.23}, "sites": [["Ru", "4a", 0, 0, 0], ["Rh", "4b", 0.5, 0.5, 0.5], ["Ga", "4c", 0.25, 0.25, 0.25], ["Sn", "4d", 0.75, 0.75, 0.75]], "relaxed_in": "r²SCAN", "starting_structure": "a calculated one from the Alexandria database"}, "ground_state": {"method": "r²SCAN", "program": "dft", "energy_above_hull_meV_per_atom": 92, "band_gap_eV": 0.0, "band_gap_with_spin_orbit_eV": 0.0, "magnetic_order": "none"}, "notes_on_the_results": {"notes": ["HSE06 with spin–orbit coupling wasn't run, since so plain a metal would have no gap with it either."]}, "run_times": {"this_property": ["HSE06 single point with band energies (4 atoms, 6×6×6 k-mesh, bands at 5 k-points): 22 s on 16 vCPUs (Intel Xeon)."]}}